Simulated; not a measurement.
{"formula": "Rh2Pt8Zn", "space_group": "C2/m", "property": "plasma frequency and Fermi velocity", "method": {"name": "r²SCAN", "program": "The DFT code and BoltzTraP2 26.3.1", "known_error": "In our tests on 28 metals, its plasma frequencies missed the measured ones by 13% in the median and were mostly too high, most of all in the magnets Fe and FeSn, at 1.7 and 2.6 times the measured."}, "notes": ["BoltzTraP2 interpolated the bands from 15940 irreducible k-points. The sums over the Fermi surface are at 300 K, without spin–orbit coupling. The plasma frequency is Drude's, unscreened. All electrons are taken to have one mean free path λ, which isn't calculated. Correlations that make electrons heavier are left out.", "These are the figures of the magnetic order that is given, and can change much with that order.", "The remaining notes are on the crystal's structure and ground state.", "The magnetic orders were compared without spin–orbit coupling, which is strong on Rh, and can change which is lowest."], "caution": "The crystal's structure or ground state is in some doubt; see the notes after the results.", "values": {"plasma_frequency_eV": 3.78, "rms_fermi_velocity_1e5_m_per_s": 2.54, "resistivity_times_mean_free_path_1e-16_ohm_m2": 10.0, "lowest_plasma_frequency_eV": 3.35, "highest_plasma_frequency_eV": 4.23, "resistivity_times_mean_free_path_along_best_axis_1e-16_ohm_m2": 7.91, "resistivity_times_mean_free_path_along_worst_axis_1e-16_ohm_m2": 12.3, "spin_polarisation_of_current_percent": 4}, "structure": {"cell": {"a": 14.065, "b": 3.898, "c": 6.18, "beta": 105.4}, "sites": [["Rh", "4i", 0.2762, 0, 0.3676], ["Pt", "4i", 0.0926, 0, 0.4466], ["Pt", "4i", 0.1809, 0, 0.9148], ["Pt", "4i", 0.3637, 0, 0.8166], ["Pt", "4i", 0.4544, 0, 0.2714], ["Zn", "2a", 0, 0, 0]], "relaxed_in": "r²SCAN", "starting_structure": "a calculated one from the Alexandria database"}, "ground_state": {"method": "r²SCAN", "program": "dft", "energy_above_hull_meV_per_atom": 18, "magnetic_order": "ferromagnetic", "kind_of_order_is_decided_in_this_method": false}, "notes_on_the_results": {"notes": ["The plasma frequency is 4.23 eV along b, 3.71 at 4° from the normal to the ab plane and 3.35 at 4° from a, with a root mean square of 3.78.", "The resistivity times λ is 7.91 × 10⁻¹⁶ Ω m² along b, 10.8 at 4° from the normal to the ab plane and 12.3 at 4° from a, with a harmonic mean of 10.0.", "The mean plasma frequency is 2.72 eV for the majority spin and 2.62 eV for the minority spin, which add in squares. In these sums the two spins have 0.70 and 0.56 states per eV and atom, with root-mean-square velocities of 2.46 and 2.64 × 10⁵ m/s. With one relaxation time, the current's spin polarisation is 4%, in favour of the majority spin.", "The remaining notes are on the crystal's structure and ground state.", "The magnetic order is undecided, since the lowest states are too close to rank with confidence. DFT often gives a metal weak moments that the real one lacks, so this one's may not be real.", "Spin–orbit coupling takes the ground state's largest spin moment from 0.45 to 0.26 μB."]}, "run_times": {"this_property": ["r²SCAN single point with band energies, 64 runs (11 atoms, 588 k-points, spin-polarised): from 22 s (bands at 128 k-points) to 2.5 min (bands at 483 k-points) on 16 vCPUs, summing to 71 min.", "BoltzTraP2, band interpolation and Boltzmann transport, 4 runs (11 atoms): from 9 s (19 bands, 128 irreducible k-points) to 63 s (20 bands, 2,740 irreducible k-points) on 4 vCPUs (AMD EPYC), summing to 98 s.", "BoltzTraP2, band interpolation and Boltzmann transport, 2 runs (11 atoms, 21 bands): 2.3 min (7,676 irreducible k-points) and 15 min (15,940 irreducible k-points) on 32 vCPUs (Intel Xeon).", "Together these used 28 vCPU-hours."]}}